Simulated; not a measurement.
{"formula": "Ti3Se4", "space_group": "P6_3/m", "property": "electric field gradients and quadrupole couplings", "method": {"name": "r²SCAN", "program": "dft", "known_error": "In our tests on 74 crystals, none a known magnet or with a U, 83 quadrupole couplings lay typically 10% from the measured ones, but small ones can be far off, and in four salts with nearly degenerate d orbitals Fe's Mössbauer splittings were mostly 1.6 to 3 times too large."}, "notes": ["The gradients are for atoms at rest. Vzz is the tensor's principal value of largest size. A coupling is the size of eQVzz/h, for the isotope's tabulated quadrupole moment Q (Stone, IAEA, INDC(NDS)-0833, 2021). A site's number counts its element's sites in the structure's order.", "The remaining notes are on the crystal's structure and ground state.", "Without a U, r²SCAN can turn an insulating sulfide or selenide with moments into a metal, as r²SCAN did GaV₄S₈ in our tests, though most such metals had no gap in HSE06 either."], "caution": "Some of these results are doubtful; see the notes after them.", "structure": {"cell": {"a": 9.889, "c": 3.606}, "sites": [["Ti", "6h", 0.4881, 0.1278, 0.25], ["Se", "2c", "1/3", "2/3", 0.25], ["Se", "6h", 0.3506, 0.3018, 0.25]], "relaxed_in": "r²SCAN", "starting_structure": "a calculated one from the Materials Project"}, "values": {"sites": {"Ti": {"Vzz_1e21_V_per_m2": 2.45, "asymmetry": 0.44, "isotope": "49Ti", "quadrupole_coupling_size_MHz": 14.6, "highest_NQR_line_MHz": 3.07}, "Se1": {"Vzz_1e21_V_per_m2": 6.4, "asymmetry": 0.04}, "Se2": {"Vzz_1e21_V_per_m2": -3.88, "asymmetry": 0.76}}}, "ground_state": {"method": "r²SCAN", "program": "dft", "energy_above_hull_meV_per_atom": 0, "magnetic_order": "ferrimagnetic", "kind_of_order_is_decided_in_this_method": false}, "notes_on_the_results": {"notes": ["At Se1 and Se2, a coarser mesh of k-points may change the gradient by up to a quarter, or by 0.04 × 10²¹ V/m² where it is small.", "The gradients are those of the magnetic state, whose order, uneven filling of the orbitals or slight distortion can give a site a gradient or an asymmetry that the structure's symmetry forbids. Where it makes a site's atoms differ, the largest is given. Vzz runs from ±1.65 to 2.45 at Ti and from −3.88 to +3.38 at Se2. An NQR line leaves out the hyperfine field of that order, which would split it.", "The remaining notes are on the crystal's structure and ground state.", "Only some starts reach its moments, and DFT often gives such a metal moments that the real one lacks, so this one's may not be real.", "In its magnetic order, a distortion strains the crystal by up to 0.3% and shifts atoms by up to 0.02 Å, which is averaged out in the structure that is given."]}, "run_times": {"this_property": ["r²SCAN single point with electric field gradients, 2 runs (14 atoms, spin-polarised): 37 s (270 k-points) and 3.1 min (640 k-points) on 16 vCPUs (AMD EPYC)."]}}